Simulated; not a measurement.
{"step": "SiH4* → SiH3* + H*", "covered_by": "CO*, 12 in the cell, or 9.7 a nm²", "face": "tetragonal MoSi₂(112)", "about": "Part of a network of reactions for the thermal atomic layer deposition of MoSi2 on itself. The slab was cut from the crystal at rev-vdW-DF2's lattice (a = 3.215, c = 7.867 Å), and is 8.3 Å thick, with its lowest 57% of atoms held and Si outermost. In rev-vdW-DF2 it had the lowest surface energy of 19 endings of 9 low-index faces that aren't polar, each in its smallest cell, at chemical potentials midway between those of the film's equilibria with its two neighbouring solids. In rev-vdW-DF2's tests of this slab with Cl, CO and an adatom, a finer k-mesh than the energies' moved an energy of adsorption by up to 0.02 eV (1.8%), a wider cell (where the site was the same) by 0.03 eV (2.3%), and more held layers by 0.09 eV (7.4%), where the percentages are of those energies' mean size. Its outer atoms shift off their symmetric places, in patterns that lie within 0.02 eV a cell of one another. The film is taken to be this form of the crystal, though it may grow in another, or be amorphous.", "method": "Plane-wave PAW DFT in our DFT code. rev-vdW-DF2 made the structures and vibrations, from starts that learned potentials proposed, and r²SCAN+rVV10, optB88-vdW and RPBE are single points on those structures. optB88-vdW is close kin to rev-vdW-DF2, so their agreement shows little. RPBE has no dispersion, so it binds large fragments too weakly, to the slab and to each other. A star marks what is adsorbed. Energies are electronic, with no zero-point energy unless they say so. PET-MAD ran with D3 dispersion. The slab is Mo24Si60, with its lowest 48 atoms held, in a cell of 1.24 nm² by 25 Å, with a dipole correction. Its k-mesh is 2×2 shifted for structures and 3×3 for energies, which are extrapolated from a Gaussian smearing of 0.2 eV. Each energy had a search for lower electronic states. rev-vdW-DF2's also tested for a magnet, and the other methods have spin only where it found one. In a bond or a structure the slab's atoms are marked (s) and the layer's (l), and z is from the slab's highest atom under the layer alone. Atoms count as bonded within 1.22 times the sum of their covalent radii plus 0.1 Å, and hollows of different stacking aren't told apart. Wavenumbers are with the slab held still, so by the reduced mass the stretch of a bond to one of its atoms is too low, by up to about half where that atom is much the lighter. The layer is held still too, so the stretch of a heavy atom's bond to one of its light atoms can be several times too low. The layer's copies are spectators, and whatever the equation names is added to them. Every structure has that same count, which stay whole on the slab but are arranged anew, and its energy is taken against the layer alone, as its own search arranged it, which needn't be the lowest way. What is added can squeeze the spectators into the rest of a small cell, which can cost more than on a wide face at this coverage. Only a metal atom that is added, bare or in a complex, may bond to spectators, and not if one of its ligands is their like. Any other bond to one counts as another species, and so as another step. Whether such a layer would form, or last at a process's temperature, isn't tested here. Each reactant and product is at its lowest found, in a cell of its own with the whole layer. But SiH4* was sought by landing the free molecule, so a lower form may lie behind a barrier. A path may pass through such a form, and the values still count from the given one.", "the_layer_alone_in_rev-vdW-DF2": {"copies_by_their_bonds": {"C to 2 Si": 5, "C to 1 Mo": 3, "C to 1 Mo and 1 Si": 2, "C to 2 Si; O to 1 Si": 1, "C to 1 Si": 1}, "it_rebuilds_the_face": "It moves atoms of the slab by up to about 1.7 Å."}, "search": "The learned potential PET-MAD began 18 scans and 40 guesses with the bonds half made, tried tops in 96 further arrangements of the spectators, and refined the lowest. Another search began from a low pose of SiH4* that DFT had relaxed. DFT tried only the lowest few paths, and a lower one may exist. Moves between sites, of the spectators too, are taken to be faster than the step.", "known_errors": ["Against 15 barriers of small molecules on Ru, Rh, Ir and NiAl, derived from measurements (three are those of functionals that match molecular beams, one of them RPBE), the mean absolute error was 0.41 eV (46% of the mean size) in rev-vdW-DF2, 0.50 (55%) in r²SCAN+rVV10, 0.35 (39%) in optB88-vdW and 0.16 (18%) in RPBE. On average rev-vdW-DF2 put the 7 from the gas 0.56 eV (77%) too low, the 5 splittings on the surface 0.29 eV (31%) too low and the 3 recombinations 0.28 eV (22%) too high. In rev-vdW-DF2, 29 differences between them of over 0.2 eV (0.87 on average) were 58% off, and 86% had the right sign. So rev-vdW-DF2 missed our pass mark (0.2 eV and 25%, with differences under 50% off and 85% right in sign). RPBE met it. Trends between faces are barely tested. No measured case had a halogen, a precursor or a large ligand, or was on Mo or a silicide.", "That check is of clean faces. Among spectators only two values were checked, water's binding among O on Ru and CO's barrier to burning among O on Rh (with 0.44 of a layer, against the measured 0.5), and the mean absolute error was 0.18 eV (20% of the mean size) in rev-vdW-DF2, 0.33 (37%) in r²SCAN+rVV10, 0.18 (21%) in optB88-vdW and 0.27 (30%) in RPBE. These are too few for a pass.", "A lower arrangement may exist. A fragment that is no step's reactant has seldom had such a start.", "Of 161 random states and tops on covered faces, a search twice as long from another seed found one lower by over 0.1 eV for 29 (18%), by 1.12 eV at most, and only a higher one for 25. It found one for 1 of the 2 that had none.", "In 14 random cases with no spin in the narrower cells, VASP's r²SCAN+rVV10 gave the saddles' heights over their two ends within 0.008 eV of this program's on average (1.0% of their mean size), and 0.04 eV at worst."], "outcome": "The top is a saddle that was converged on DFT's forces, with a negative curvature along its mode. DFT relaxations from its two sides gave the structures before and after it. Those could stop at 0.05 eV/Å, so either may be a shelf and no true minimum.", "top_above_the_reactants_eV": {"covered": {"rev-vdW-DF2": 1.02, "r²SCAN+rVV10": 1.02, "optB88-vdW": 1.08, "RPBE": 1.39, "range": "0.37 eV, 33% of their mean size (0.06 eV without RPBE)"}, "clean": {"rev-vdW-DF2": 0.46, "r²SCAN+rVV10": 0.39, "optB88-vdW": 0.55, "RPBE": 0.6}}, "top_above_the_free_molecule_eV": {"covered": {"rev-vdW-DF2": 0.66, "r²SCAN+rVV10": 0.67, "optB88-vdW": 0.59, "RPBE": 1.69, "range": "1.10 eV, 122% of their mean size (0.08 eV without RPBE)", "signs": "agree"}, "clean": {"rev-vdW-DF2": 0.23, "r²SCAN+rVV10": 0.16, "optB88-vdW": 0.28, "RPBE": 0.7}}, "top_above_the_products_eV": {"clean": {"rev-vdW-DF2": 1.54, "r²SCAN+rVV10": 1.64, "optB88-vdW": 1.62, "RPBE": 1.69}}, "reaction_energy_eV": {"clean": {"rev-vdW-DF2": -1.08, "r²SCAN+rVV10": -1.25, "optB88-vdW": -1.06, "RPBE": -1.09}}, "rise_of_the_top_from_the_clean_face_eV": {"rev-vdW-DF2": 0.42, "r²SCAN+rVV10": 0.5, "optB88-vdW": 0.32, "RPBE": 0.98, "range": "0.66 eV, 119% of their mean size (0.18 eV without RPBE)", "signs": "agree"}, "rates": {"about": "By transition-state theory, at kT/h over the highest in free energy of the top and the two sides, with no tunnelling, diffusion or count of equivalent paths. Where two fragments meet, a constant is per site, and is to be multiplied by both coverages. The adsorbate's atoms vibrate harmonically on a rigid slab, with imaginary modes and those under 50 cm⁻¹ raised to that, which understates the entropy of what is loosely bound. They leave out the layer's own vibrations and the entropy of its arrangements.", "°C": [200, 300, 400], "from_the_gas": {"about": "Of an ideal gas that is trapped at every collision, and then either leaves or takes this step, on 15 sites a nm². It assumes a free way to where the path begins, which may be a ready hole in the layer, so the real chance may be orders of magnitude lower.", "collisions_per_site_and_s_at_10_Pa": [14000.0, 13000.0, 12000.0], "log10_chance_per_collision_if_the_way_in_is_free": {"rev-vdW-DF2": [-31.6, -26.5, -22.9], "r²SCAN+rVV10": [-34.1, -28.5, -24.6], "optB88-vdW": [-32.3, -27.1, -23.4], "RPBE": [-36.4, -30.4, -26.2], "range": [4.8, 3.9, 3.3], "range_without_RPBE": [2.5, 2.0, 1.7]}}}, "in_rev-vdW-DF2": {"apart": {"SiH4*": "it lies clear of the slab", "H*": "H to 1 Si", "SiH3*": "Si to 1 Si"}, "along_the_path": {"before": {"eV_against_the_top_on_the_structures_mesh": -1.02, "parting_Si1–H5_Å": 1.51, "bonded": "it lies clear of the slab"}, "top": {"eV_against_the_top_on_the_structures_mesh": 0.0, "parting_Si1–H5_Å": 1.9, "bonded": "Si to 1 Si; H to 1 Si"}, "after": {"eV_against_the_top_on_the_structures_mesh": -0.28, "parting_Si1–H5_Å": 2.57, "bonded": "Si to 1 Si; H to 1 Si"}}, "at_the_top": {"bonds_to_the_slab_Å": {"Si1–Si(s)": [2.87], "H5–Si(s)": [1.58]}, "own_bonds_Å": {"Si1–H2": 1.49, "Si1–H3": 1.49, "Si1–H4": 1.48, "Si1–H5": 1.9}, "bader_charge_e": -0.21, "bader_charges_e": {"Si1": 2.23, "H2": -0.59, "H3": -0.62, "H4": -0.6, "H5": -0.62}, "work_function_eV": {"the_layer_alone": 6.0, "with_it": 5.7}, "wavenumbers_cm-1": "230i 128 165 264 332 466 708 760 823 900 938 1682 2153 2197 2240", "to_the_nearest_spectators_Å": ["H2–O(l) 2.41", "H5–C(l) 2.78", "Si1–C(l) 3.08"]}}, "notes": ["The two faces' tops are bound in unlike ways, so their difference includes a change of path.", "Where a top lies below the reactants or the products, the barrier is only the rise to the higher of those.", "In RPBE the reactant lies above the free molecule at this structure, so barriers and rates from that state mean little there."], "doubts": ["Some of these results are doubtful; see the notes after them."], "notes_on_the_results": {"doubts": ["SiH4*, with the layer, moves an atom of the slab by about 1.71 Å, so it doesn't simply lie on the face as that was cut.", "In rev-vdW-DF2 4 of 6 starts of SiH4* didn't stay as they were. The lowest of those moved an atom of the surface by 2.8 Å, 1.64 eV below the given state, which may be short-lived.", "H*, with the layer, moves an atom of the slab by about 1.71 Å, so it doesn't simply lie on the face as that was cut.", "SiH3*, with the layer, moves an atom of the slab by about 1.7 Å, so it doesn't simply lie on the face as that was cut.", "In rev-vdW-DF2 3 of 4 starts of SiH3* didn't stay as they were. The lowest of those moved an atom of the surface by 2.6 Å, 1.02 eV below the given state, which may be short-lived.", "The top, with the layer, moves an atom of the slab by about 1.72 Å, so it doesn't simply lie on the face as that was cut."]}, "run_times": ["a search for a fragment's layers with the learned potential PET-MAD (128 atoms): 5,764 s on 16 vCPUs (AMD EPYC).", "anneals by molecular dynamics, and relaxations with a learned potential, and not DFT (108 atoms): 107 s on one shared H100.", "relaxations with a learned potential, and not DFT (108 atoms): 2 s on one shared H100.", "rev-vdW-DF2 relaxation of a slab in our DFT code, 5 runs (108 atoms): 135 to 242 s each on 16 vCPUs (AMD EPYC).", "rev-vdW-DF2 single point on a slab in our DFT code, with a search for lower electronic states, 3 runs (108 to 113 atoms): 59 to 556 s each on 16 vCPUs (AMD EPYC, Intel Xeon).", "a search for a fragment's poses with the learned potential PET-MAD (89 atoms): 135 s on 16 vCPUs (AMD EPYC).", "a search for a step's saddles with the learned potential PET-MAD, 3 runs (89 to 113 atoms): 824 to 5,319 s each on 16 vCPUs (AMD EPYC, Intel Xeon).", "a search for a fragment's poses among spectators with the learned potential PET-MAD (113 atoms): 1,028 s on 16 vCPUs (AMD EPYC).", "rev-vdW-DF2 search for a saddle and its ends in our DFT code, with the learned potential PET-MAD choosing the steps, 2 runs (113 atoms): 689 to 977 s each on 16 vCPUs (AMD EPYC, Intel Xeon).", "r²SCAN+rVV10 single point on a slab in our DFT code, with a search for lower electronic states, 2 runs (108 to 113 atoms): 187 to 285 s each on 16 vCPUs (AMD EPYC, Intel Xeon).", "optB88-vdW single point on a slab in our DFT code, with a search for lower electronic states, 2 runs (108 to 113 atoms): 51 to 57 s each on 16 vCPUs (AMD EPYC).", "RPBE single point on a slab in our DFT code, with a search for lower electronic states, 2 runs (108 to 113 atoms): 50 to 72 s each on 16 vCPUs (AMD EPYC, Intel Xeon).", "rev-vdW-DF2 force constants of an adsorbate by finite differences in our DFT code (113 atoms): 1,003 s on 16 vCPUs (Intel Xeon)."]}